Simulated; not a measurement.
{"material": "amorphous Si₀.₇Ta₀.₃O₂.₁₅ on AlGaAs₂", "family": "amorphous insulators on silicon, germanium and other cubic channels", "design": {"channel": "AlGaAs2", "host": "Si", "guest": "Ta", "share": 0.3, "nitrogen": 0}, "what": "band alignment of amorphous Si₀.₇Ta₀.₃O₂.₁₅ and AlGaAs₂(001), as the mean of 10 stacks", "method": "A stack is periodic, with two abrupt interfaces on AlGaAs₂(001), and has no native oxide, interlayer, hydrogen or fixed charge. Both of the channel's faces end in Al and Ga. The insulator has just enough extra anions to take the electrons of the faces' cut bonds. The channel is an unstrained, ordered cell of eight atoms, and not a random alloy. The insulator was melted and quenched between the faces by the learned potential PET-MAD, with every mass set to 25 u, under restraints that keep the channel whole, its back bonds free of anions, the anions apart and the film unpolarised. Then r²SCAN relaxed it for up to about eight steps at one k-point, with the channel's inner planes held, and lined up the two sides by the potentials at their atoms. The insulator's edges are medians over 6 cells of the glass alone, which PET-MAD quenched and r²SCAN relaxed. They are from PBE0 with 1/ε∞ of exact exchange, in one snapshot of PET-MAD's zero-point and 300 K vibrations. The channel's edges are HSE06's at r²SCAN's lattice, with the valence edge raised as spin–orbit coupling raises r²SCAN's. The code is our DFT code, but for the channel's lattice and spin–orbit shift and the glass's ε∞, which are VASP's. The optical permittivity is from r²SCAN in VASP.", "check_against_measurements": {"summary": "This method failed its check, against internal photoemission from one group on 12 channels and photoemission from seven groups on silicon. Between channels, a change in the insulator's conduction edge over the channel's valence edge was 0.68 eV off (root mean square), where 0.5 was allowed and predicting no change gives 0.70. A change of insulator was 0.69 eV off for electrons, against 0.64, and 0.87 for holes, against 0.92. Without silica, both were about twice as far off as predicting no change. Against internal photoemission, the conduction edges of insulators other than silica lay 0.5 eV too low on silicon, on average, and 0.5 eV too high on germanium. Barriers for holes were 0.7 eV too high on average, and Al₂O₃'s and HfO₂'s on silicon 0.9 to 2.3 eV too high. Nine of the alloy channels weren't compared, SiGe among them. The channel's gap, which the barrier for electrons subtracts, is unchecked, as are the density, the permittivity and the bonds.", "properties": {}}, "caveats": ["The potential feels no long-range field, and it sets where the ions near the interface end up, and so the interface's dipole. Melting eight pairs again in r²SCAN moved their mean barriers by up to 0.7 eV, and the standard errors leave that out.", "A stack has a gap if r²SCAN gives it over 0.3 eV at its one k-point. The others are averaged in, and the mean is unsound if they are the majority.", "By our own rule, a cell is partly crystallised if its cations' strongest Bragg peak is over half a perfect crystal's. Glassy ones have 0.15 to 0.4 of it, and some lie between.", "The hybrid's gaps of these glasses can miss those of real films by about 2 eV either way. Silica's is 9.9 eV against a measured 8.9 (Afanas'ev and Stesmans, 2000)."], "percent_of_stacks_with_a_gap": 90.0, "channel_gap_ev": 1.736, "values": {"electron_barrier_ev": 0.99, "hole_barrier_ev": 5.31, "insulator_gap_ev": 8.035, "density_g_cm3": 3.648, "optical_permittivity": 2.543}, "standard_errors_of_sampling": {"electron_barrier_ev": 0.121, "hole_barrier_ev": 0.115, "insulator_gap_ev": 0.074, "density_g_cm3": 0.043, "optical_permittivity": 0.04}, "standard_deviation_between_stacks_ev": 0.337, "with_the_glass_edges_from": {"r2scan": {"electron_barrier_ev": -0.209, "hole_barrier_ev": 3.298}, "hse06": {"electron_barrier_ev": 0.103, "hole_barrier_ev": 4.091}, "dielectric_dependent_pbe0_at_rest": {"electron_barrier_ev": 0.995, "hole_barrier_ev": 5.412}}, "partly_crystallised_but_counted_with_the_rest": {"stacks": "0 of 10", "cells_of_the_glass": "0 of 6"}, "definitions": "The barrier for holes is the channel's valence edge less the insulator's, and that for electrons is the insulator's conduction edge less the channel's. By our own rule, the glass's valence edge passes over one filled level for every 20 anions, which in oxides usually puts it 0.2 to 0.7 eV under the highest, and with nitrogen can put it further. Its conduction edge passes over up to as many empty levels that are spread over fewer than ten atoms.", "run_times": ["r²SCAN and HSE06 on the channel's crystal in our DFT code (8 atoms): 41 s on 16 vCPUs (AMD EPYC).", "melt, quench and vibrations of the glass with PET-MAD, 6 runs (107 atoms): 2,480 to 3,565 s each on 4 vCPUs (AMD EPYC).", "r²SCAN relaxation of the glass in our DFT code, 6 runs (107 atoms): 156 to 542 s each on 16 vCPUs (Intel Xeon).", "levels of the glass in our DFT code, once with HSE06 and twice with dielectric-dependent PBE0, 6 runs (107 atoms): 221 to 719 s each on 16 vCPUs (AMD EPYC, Intel Xeon).", "melt and quench of the insulator on the channel with PET-MAD, 10 runs (245 atoms): 529 to 1,305 s each on 16 vCPUs (AMD EPYC, Intel Xeon).", "r²SCAN relaxation of the stack in our DFT code, 10 runs (245 atoms): 223 to 1,096 s each on 16 vCPUs (AMD EPYC, Intel Xeon)."]}